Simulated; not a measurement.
{"series": "Ions by the loss of CH2tBu from MMe2(CH2tBu), in the gas", "what_changes": "the central atom, M", "about": "These values are gathered from the members' own records, and the series may have further members that aren't given here. A pair of members is compared in the methods that have both. The methods disagree on it if two put it in opposite orders, each by more than any stated margin, and it's otherwise too close to tell if one is within that margin. Signs are counted likewise. A percentage is null where the mean size is within the margin. Agreement between methods doesn't show that they're right.", "quantities": [{"quantity": "the threshold at 0 K of dissociative attachment, with the electron on what is lost, in eV", "methods_and_checks": ["A threshold is the least energy that an electron has to bring for the parts at rest, with no barrier or resonance calculated, and a negative one means that the step gives out energy. Single points in PySCF, in a triple-zeta basis with diffuse functions (quadruple zeta for CCSD(T)), on ωB97X-D3(BJ) structures, with a shared spin–orbit shift and, unless the value is vertical, zero-point energy. A member may never have been made. Each ion has the lowest form that any start reached. Other isomers weren't searched for, and may lie lower. Thresholds of attachment aren't checked against measurements."], "members": [{"member": "e⁻ + BMe2(CH2tBu) → BMe2 + CH2tBu⁻", "ωB97M-V": 4.2, "PBE0-D3(BJ)": 4.12, "r²SCAN-D4": 3.92, "B2GP-PLYP-D3(BJ)": 4.12, "CCSD(T)": 4.1}, {"member": "e⁻ + AlMe2(CH2tBu) → AlMe2 + CH2tBu⁻", "ωB97M-V": 3.37, "PBE0-D3(BJ)": 3.25, "r²SCAN-D4": 3.13, "B2GP-PLYP-D3(BJ)": 3.29, "CCSD(T)": 3.26}, {"member": "e⁻ + GaMe2(CH2tBu) → GaMe2 + CH2tBu⁻", "ωB97M-V": 3.01, "PBE0-D3(BJ)": 3.03, "r²SCAN-D4": 2.9, "B2GP-PLYP-D3(BJ)": 3.07}, {"member": "e⁻ + InMe2(CH2tBu) → InMe2 + CH2tBu⁻", "ωB97M-V": 2.53, "PBE0-D3(BJ)": 2.52, "r²SCAN-D4": 2.36, "B2GP-PLYP-D3(BJ)": 2.56}], "agreement": {"margin": 0.05, "all methods": {"on_each_member's_sign": {"agree": 4, "disagree": 0}, "on_each_pair's_order": {"agree": 6, "disagree": 0}}, "PBE0-D3(BJ) against ωB97M-V": {"on_each_member's_sign": {"agree": 4, "disagree": 0}, "on_each_pair's_order": {"agree": 6, "disagree": 0}, "mean_difference": -0.0475, "mean_absolute_difference_as_percent_of_the_mean_size": 1.8, "mean_absolute_difference_in_changes_between_members_as_percent_of_their_mean_size": 9.1}, "r²SCAN-D4 against ωB97M-V": {"on_each_member's_sign": {"agree": 4, "disagree": 0}, "on_each_pair's_order": {"agree": 6, "disagree": 0}, "mean_difference": -0.2, "mean_absolute_difference_as_percent_of_the_mean_size": 6.1, "mean_absolute_difference_in_changes_between_members_as_percent_of_their_mean_size": 10.8}, "B2GP-PLYP-D3(BJ) against ωB97M-V": {"on_each_member's_sign": {"agree": 4, "disagree": 0}, "on_each_pair's_order": {"agree": 6, "disagree": 0}, "mean_difference": -0.0175, "mean_absolute_difference_as_percent_of_the_mean_size": 1.9, "mean_absolute_difference_in_changes_between_members_as_percent_of_their_mean_size": 9.9}, "CCSD(T) against ωB97M-V": {"on_each_member's_sign": {"agree": 2, "disagree": 0}, "on_each_pair's_order": {"agree": 1, "disagree": 0}, "mean_difference": -0.105, "mean_absolute_difference_as_percent_of_the_mean_size": 2.8, "mean_absolute_difference_in_changes_between_members_as_percent_of_their_mean_size": 1.2}}}, {"quantity": "the threshold at 0 K of dissociative ionisation, in eV", "methods_and_checks": ["A threshold is the least energy that an electron has to bring for the parts at rest, with no barrier or resonance calculated, and a negative one means that the step gives out energy. Single points in PySCF, in a triple-zeta basis with diffuse functions (quadruple zeta for CCSD(T)), on ωB97X-D3(BJ) structures, with a shared spin–orbit shift and, unless the value is vertical, zero-point energy. A member may never have been made. Each ion has the lowest form that any start reached. Other isomers weren't searched for, and may lie lower. The check that follows covers only the members that are marked as within it. On 16 measured thresholds of dissociative ionisation (of halomethanes, three hydrides and three carbonyls), ωB97M-V is off by a mean of 0.25 eV (2.1%), which passes the limit of 3% that was set beforehand, as do its trends."], "members": [{"member": "e⁻ + BMe2(CH2tBu) → BMe2⁺ + CH2tBu + 2 e⁻", "ωB97M-V": 10.19, "PBE0-D3(BJ)": 10.16, "r²SCAN-D4": 9.98, "B2GP-PLYP-D3(BJ)": 10.15, "CCSD(T)": 10.33}, {"member": "e⁻ + AlMe2(CH2tBu) → AlMe2⁺ + CH2tBu + 2 e⁻", "ωB97M-V": 9.49, "PBE0-D3(BJ)": 9.41, "r²SCAN-D4": 9.34, "B2GP-PLYP-D3(BJ)": 9.42, "CCSD(T)": 9.58}, {"member": "e⁻ + GaMe2(CH2tBu) → GaMe2⁺ + CH2tBu + 2 e⁻", "ωB97M-V": 9.01, "PBE0-D3(BJ)": 8.9, "r²SCAN-D4": 8.85, "B2GP-PLYP-D3(BJ)": 8.98}, {"member": "e⁻ + InMe2(CH2tBu) → InMe2⁺ + CH2tBu + 2 e⁻", "ωB97M-V": 8.47, "PBE0-D3(BJ)": 8.29, "r²SCAN-D4": 8.21, "B2GP-PLYP-D3(BJ)": 8.37}], "agreement": {"margin": 0.05, "all methods": {"on_each_member's_sign": {"agree": 4, "disagree": 0}, "on_each_pair's_order": {"agree": 6, "disagree": 0}}, "PBE0-D3(BJ) against ωB97M-V": {"on_each_member's_sign": {"agree": 4, "disagree": 0}, "on_each_pair's_order": {"agree": 6, "disagree": 0}, "mean_difference": -0.1, "mean_absolute_difference_as_percent_of_the_mean_size": 1.1, "mean_absolute_difference_in_changes_between_members_as_percent_of_their_mean_size": 8.5}, "r²SCAN-D4 against ωB97M-V": {"on_each_member's_sign": {"agree": 4, "disagree": 0}, "on_each_pair's_order": {"agree": 6, "disagree": 0}, "mean_difference": -0.195, "mean_absolute_difference_as_percent_of_the_mean_size": 2.1, "mean_absolute_difference_in_changes_between_members_as_percent_of_their_mean_size": 6.7}, "B2GP-PLYP-D3(BJ) against ωB97M-V": {"on_each_member's_sign": {"agree": 4, "disagree": 0}, "on_each_pair's_order": {"agree": 6, "disagree": 0}, "mean_difference": -0.06, "mean_absolute_difference_as_percent_of_the_mean_size": 0.6, "mean_absolute_difference_in_changes_between_members_as_percent_of_their_mean_size": 4.3}, "CCSD(T) against ωB97M-V": {"on_each_member's_sign": {"agree": 2, "disagree": 0}, "on_each_pair's_order": {"agree": 1, "disagree": 0}, "mean_difference": 0.115, "mean_absolute_difference_as_percent_of_the_mean_size": 1.2, "mean_absolute_difference_in_changes_between_members_as_percent_of_their_mean_size": 7.1}}}, {"quantity": "the threshold at 0 K of dissociative attachment, with the electron on what remains, in eV", "methods_and_checks": ["A threshold is the least energy that an electron has to bring for the parts at rest, with no barrier or resonance calculated, and a negative one means that the step gives out energy. Single points in PySCF, in a triple-zeta basis with diffuse functions (quadruple zeta for CCSD(T)), on ωB97X-D3(BJ) structures, with a shared spin–orbit shift and, unless the value is vertical, zero-point energy. A member may never have been made. Each ion has the lowest form that any start reached. Other isomers weren't searched for, and may lie lower. Thresholds of attachment aren't checked against measurements."], "members": [{"member": "e⁻ + BMe2(CH2tBu) → BMe2⁻ + CH2tBu", "ωB97M-V": 4.26, "PBE0-D3(BJ)": 4.2, "r²SCAN-D4": 4.02, "B2GP-PLYP-D3(BJ)": 4.2, "CCSD(T)": 4.09}, {"member": "e⁻ + AlMe2(CH2tBu) → AlMe2⁻ + CH2tBu", "ωB97M-V": 2.56, "PBE0-D3(BJ)": 2.44, "r²SCAN-D4": 2.36, "B2GP-PLYP-D3(BJ)": 2.51, "CCSD(T)": 2.43}, {"member": "e⁻ + GaMe2(CH2tBu) → GaMe2⁻ + CH2tBu", "ωB97M-V": 2.15, "PBE0-D3(BJ)": 2.1, "r²SCAN-D4": 1.96, "B2GP-PLYP-D3(BJ)": 2.17}, {"member": "e⁻ + InMe2(CH2tBu) → InMe2⁻ + CH2tBu", "ωB97M-V": 1.42, "PBE0-D3(BJ)": 1.33, "r²SCAN-D4": 1.14, "B2GP-PLYP-D3(BJ)": 1.35}], "agreement": {"margin": 0.05, "all methods": {"on_each_member's_sign": {"agree": 4, "disagree": 0}, "on_each_pair's_order": {"agree": 6, "disagree": 0}}, "PBE0-D3(BJ) against ωB97M-V": {"on_each_member's_sign": {"agree": 4, "disagree": 0}, "on_each_pair's_order": {"agree": 6, "disagree": 0}, "mean_difference": -0.08, "mean_absolute_difference_as_percent_of_the_mean_size": 3.1, "mean_absolute_difference_in_changes_between_members_as_percent_of_their_mean_size": 2.7}, "r²SCAN-D4 against ωB97M-V": {"on_each_member's_sign": {"agree": 4, "disagree": 0}, "on_each_pair's_order": {"agree": 6, "disagree": 0}, "mean_difference": -0.228, "mean_absolute_difference_as_percent_of_the_mean_size": 8.8, "mean_absolute_difference_in_changes_between_members_as_percent_of_their_mean_size": 3.5}, "B2GP-PLYP-D3(BJ) against ωB97M-V": {"on_each_member's_sign": {"agree": 4, "disagree": 0}, "on_each_pair's_order": {"agree": 6, "disagree": 0}, "mean_difference": -0.04, "mean_absolute_difference_as_percent_of_the_mean_size": 1.9, "mean_absolute_difference_in_changes_between_members_as_percent_of_their_mean_size": 3.1}, "CCSD(T) against ωB97M-V": {"on_each_member's_sign": {"agree": 2, "disagree": 0}, "on_each_pair's_order": {"agree": 1, "disagree": 0}, "mean_difference": -0.15, "mean_absolute_difference_as_percent_of_the_mean_size": 4.4, "mean_absolute_difference_in_changes_between_members_as_percent_of_their_mean_size": 2.4}}}]}